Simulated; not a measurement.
{"material": "amorphous SiO₂/largely crystalline HfO₂ with an oxide layer of 50% Gd and 50% La, at 10.9×10¹⁴ cations/cm²", "family": "thinner and thicker dipole layers between amorphous silica and largely crystalline hafnia", "design": {"dopant": "Gd", "codopant": "La", "share": 50, "cations": 12}, "added_cations_1e14_per_cm2": {"Gd": 5.44, "La": 5.44}, "method": "Learned potentials made this structure. NEP89 quenched the two films, and PET-MAD relaxed them, and then, with every mass set to 25 u, melted the middle of the stack at 5000 K, held it at 3200 K for 4.5 ps, cooled it to 1400 K in 9 ps and then to 100 K, and relaxed it. r²SCAN in VASP at 420 eV (PAW, Γ point, dipole correction) then relaxed it for up to 12 steps, towards 0.12 eV/Å. Atoms tagged 0 stayed where the potentials put them, and those tagged 2 moved as one body. A threshold shift is the vacuum step of a blank, which is the same stack with a layer of HfO₂, less this stack's. The learned potential is poor for open 4f shells, so it melted Y in place of Gd, and only the DFT relaxation tells the two apart. There Gd is trivalent, with its 4f electrons held in the core, so their levels are left out of the gap. Our DFT code has no PAW file of Eu, Gd or Yb with 4f in the core, so VASP calculated these cells. The undoped ones are our DFT code's. The blank's layer has as many cations as this one. What HSE06 adds to the blank is taken from a blank with eight. No cell was tested for whether bonds still join the silica to the hafnia.", "check_against_measurements": "At this dose the method failed its check. With La, Al and Y, mean shifts from the blank were 0.37 V off, where predicting no shift gives 0.29, though the three came out in the measured order. From the stack with no layer, which wasn't the check's zero, they were 0.20 V off. The measured values were interpolated or scaled from other doses, and the other elements and quantities are unchecked at this one. Measured with Gd alone, in other stacks: about −0.35 V from a cap of unknown dose, though +0.11 V without the gate's silicon overlayer (Caraveo-Frescas et al., Applied Physics Letters, 2012). Measured with La alone, in other stacks: −55 mV for each 10¹⁴/cm² (Suarez-Segovia et al., IEEE Electron Device Letters), and −0.35 V from a cap of unknown dose (Sato et al., VLSI Symposium 2008).", "limits": "There is no silicon channel, gate metal or fixed charge, and the layer was put at the interface by hand. The potentials have no explicit long-range electrostatics. PET-MAD's energies favour large dipoles more than r²SCAN's do, so it probably exaggerates differences between layers. The slab's free faces can set its gap. The melt's height is fixed by an assumed volume for each oxide, which the added thickness mostly repeats.", "note": "This is one small glass. Its step scatters from glass to glass by 0.6 to 1.2 V, depending on the layer, so only the mean of many is a prediction. A state's shares are of its weight inside VASP's PAW spheres, and another division would give other shares.", "zero_of_the_shifts": "The blank only adds HfO₂ to HfO₂, which should shift nothing, yet its vacuum step lies 0.41 ± 0.05 V from that of the stack with no layer, for an unknown cause. So the zero of these shifts is unsure by about that much, and those from the blank were mostly more negative than the measured ones.", "threshold_shift_of_all_cells_V": {"mean": -0.717, "standard_error": 0.077, "cells": 127, "mean_from_the_stack_with_no_layer": -0.307}, "r2SCAN": {"vacuum_step_hafnia_less_silica_eV": -0.634, "slab_gap_eV": 4.07, "highest_filled_state_shares": {"O": 0.95, "Si": 0.0, "Hf": 0.05, "Gd": 0.0, "La": 0.0}, "lowest_empty_state_shares": {"O": 0.08, "Si": 0.01, "Hf": 0.01, "Gd": 0.1, "La": 0.8}, "threshold_shift_V": -1.039, "largest_force_left_eV_per_angstrom": 0.457, "dopants": {"Gd": {"effective_coordination_number": 5.31, "oxygen_bond_angstrom": 2.27, "share_of_its_oxygens_on_Si": 0.78, "share_of_its_oxygens_on_Hf": 0.26}, "La": {"effective_coordination_number": 5.67, "oxygen_bond_angstrom": 2.447, "share_of_its_oxygens_on_Si": 0.36, "share_of_its_oxygens_on_Hf": 0.61}}, "Si_O_Si_bridges": 37, "oxygens_on_one_Si": 22, "O_O_bonds": 0}, "structure_from_the_learned_potentials": {"cell_angstrom": [10.5, 10.5, 31.0], "elements": "O O O O O Si Si O Si Si Si Si O O O O O O Si O O O Si O Si Si O Si Si O O O O O O Si O O O O Si O O O O Si Si Si O O O Si Si Si O O O O O O O Si O O O Si O O Si Si O O Hf O O O Hf Hf O O O O Hf O O Hf O O Hf O Hf O O O Hf O O O O O Hf Hf O O O O O O O Hf O O O O O O O Hf Hf Hf Hf O O O O O Hf O O Hf Hf O O Hf Hf O O Hf Hf O Hf Hf O O Gd O O O Gd O O Gd O Gd O O O O La La O O La La O La O O O La Gd Gd O O", "tags": "000111011101001011000011101100111010001100010100101011000010011110001111122112112121112111222211122221122222211211121122211122222212112112111221111111111111111111111111111111", "positions_angstrom": [[0.65, 7.372, 8.775], [7.923, 1.244, 9.004], [8.606, 9.774, 5.991], [0.206, 1.385, 11.346], [2.595, 0.453, 11.443], [7.551, 7.136, 10.15], [7.054, 9.508, 6.434], [4.668, 5.508, 10.715], [7.935, 2.856, 9.365], [3.111, 5.405, 10.416], [3.577, 5.791, 7.366], [1.86, 3.795, 18.117], [9.646, 9.429, 8.299], [1.666, 3.479, 5.439], [9.071, 7.798, 10.364], [0.365, 2.667, 7.537], [2.034, 2.403, 13.468], [3.393, 3.338, 18.467], [6.63, 6.561, 7.169], [2.725, 1.775, 7.06], [2.504, 6.864, 6.767], [7.392, 6.573, 8.614], [8.454, 1.776, 14.482], [9.763, 2.307, 15.216], [6.91, 4.242, 15.237], [6.426, 0.661, 8.741], [5.554, 0.228, 10.055], [9.758, 2.657, 11.816], [10.016, 9.482, 6.731], [9.395, 3.806, 5.666], [9.124, 3.188, 10.432], [6.556, 3.16, 10.093], [4.002, 8.684, 11.061], [0.58, 0.2, 6.548], [6.579, 8.349, 10.647], [1.262, 1.297, 7.55], [8.175, 3.65, 7.979], [7.003, 2.709, 5.74], [8.706, 1.808, 12.805], [2.371, 6.666, 11.176], [0.353, 3.848, 6.39], [1.536, 0.612, 8.979], [5.041, 6.431, 7.458], [5.573, 10.066, 12.579], [3.737, 4.37, 6.62], [2.053, 8.857, 14.631], [5.783, 1.675, 6.049], [3.136, 2.977, 6.055], [5.36, 4.376, 15.693], [4.432, 2.27, 5.322], [1.981, 4.883, 16.862], [7.929, 3.869, 6.393], [3.242, 7.677, 12.109], [1.292, 0.422, 10.56], [6.676, 9.743, 8.007], [6.801, 7.912, 6.264], [5.627, 1.62, 7.684], [6.175, 0.134, 5.607], [7.563, 5.936, 11.215], [0.434, 5.36, 7.007], [0.163, 8.031, 6.314], [10.242, 8.504, 9.484], [0.478, 9.448, 10.626], [4.282, 7.106, 13.182], [2.059, 8.469, 13.022], [0.928, 6.899, 7.22], [2.892, 5.455, 8.797], [7.207, 5.324, 6.282], [5.437, 9.439, 11.052], [2.847, 3.639, 12.751], [2.489, 4.074, 11.198], [3.246, 9.934, 14.936], [1.643, 0.261, 21.487], [1.614, 0.047, 23.665], [10.358, 8.152, 25.675], [6.783, 6.224, 21.986], [3.75, 2.478, 20.343], [3.361, 1.463, 24.149], [5.191, 8.71, 18.685], [5.064, 6.351, 19.876], [6.862, 0.094, 25.62], [2.654, 8.814, 18.09], [10.359, 6.712, 24.152], [3.221, 9.522, 21.17], [5.426, 3.711, 20.428], [8.589, 5.648, 21.329], [5.11, 7.826, 23.861], [8.424, 8.055, 13.721], [4.408, 8.622, 16.835], [5.435, 8.464, 21.244], [5.11, 9.3, 25.25], [8.621, 5.298, 23.666], [3.36, 0.094, 25.621], [8.607, 7.824, 23.864], [3.71, 8.018, 20.028], [3.527, 1.329, 22.047], [5.572, 7.577, 15.559], [6.856, 8.152, 25.678], [5.11, 2.578, 23.858], [6.862, 5.343, 25.621], [5.111, 4.049, 25.249], [1.713, 5.478, 21.229], [3.344, 6.618, 21.914], [10.363, 5.343, 25.625], [3.361, 5.344, 25.623], [3.361, 8.154, 25.676], [8.622, 0.046, 23.666], [1.613, 5.296, 23.666], [10.363, 0.092, 25.623], [1.858, 6.854, 17.646], [0.566, 9.623, 20.276], [8.611, 2.575, 23.863], [10.459, 6.126, 21.925], [8.842, 3.648, 20.841], [4.981, 0.949, 19.802], [1.61, 7.825, 23.865], [2.563, 4.831, 13.821], [9.215, 9.304, 19.56], [3.359, 6.714, 24.15], [6.858, 6.714, 24.152], [1.611, 9.299, 25.251], [5.669, 10.12, 16.273], [6.801, 1.378, 22.039], [3.96, 6.555, 17.361], [5.115, 0.051, 23.665], [10.362, 2.902, 25.673], [8.611, 9.298, 25.251], [6.859, 2.904, 25.674], [1.613, 2.575, 23.861], [1.613, 4.048, 25.25], [6.777, 7.69, 19.895], [3.363, 2.903, 25.675], [8.701, 7.656, 20.672], [4.949, 5.241, 21.579], [6.86, 1.465, 24.15], [2.112, 6.774, 19.676], [7.674, 5.647, 19.429], [8.614, 4.048, 25.25], [5.352, 10.43, 21.513], [10.066, 9.364, 17.724], [8.627, 1.72, 21.229], [10.362, 1.462, 24.149], [5.112, 5.299, 23.664], [3.142, 4.079, 21.509], [0.72, 3.933, 14.888], [7.165, 2.63, 14.971], [7.173, 4.914, 13.763], [7.287, 9.897, 20.323], [6.477, 9.147, 14.379], [7.11, 2.781, 18.154], [7.772, 4.94, 16.445], [4.007, 5.982, 15.057], [10.203, 3.94, 12.685], [3.679, 0.9, 13.159], [10.391, 1.324, 22.033], [1.994, 1.449, 19.908], [10.429, 6.442, 17.721], [1.149, 4.379, 19.487], [5.619, 4.68, 18.162], [6.674, 0.52, 18.184], [10.066, 5.775, 14.839], [0.834, 2.709, 17.474], [1.173, 0.324, 17.978], [9.0, 7.384, 16.4], [7.77, 8.377, 18.24], [9.057, 3.84, 18.288], [2.391, 7.61, 15.644], [9.096, 1.011, 19.414], [4.393, 3.05, 12.743], [9.79, 9.769, 13.076], [8.986, 5.906, 13.014], [6.023, 4.339, 11.73], [0.567, 9.425, 14.9], [8.168, 0.176, 14.628]]}, "structure_after_r2SCAN": {"cell_angstrom": [10.5, 10.5, 31.0], "elements": "O O O O O Si Si O Si Si Si Si O O O O O O Si O O O Si O Si Si O Si Si O O O O O O Si O O O O Si O O O O Si Si Si O O O Si Si Si O O O O O O O Si O O O Si O O Si Si O O Hf O O O Hf Hf O O O O Hf O O Hf O O Hf O Hf O O O Hf O O O O O Hf Hf O O O O O O O Hf O O O O O O O Hf Hf Hf Hf O O O O O Hf O O Hf Hf O O Hf Hf O O Hf Hf O Hf Hf O O Gd O O O Gd O O Gd O Gd O O O O La La O O La La O La O O O La Gd Gd O O", "tags": "000111011101001011000011101100111010001100010100101011000010011110001111122112112121112111222211122221122222211211121122211122222212112112111221111111111111111111111111111111", "positions_angstrom": [[0.65, 7.372, 8.775], [7.923, 1.244, 9.004], [8.606, 9.774, 5.991], [0.318, 1.339, 11.245], [2.712, 0.368, 11.416], [7.548, 7.167, 10.118], [7.054, 9.508, 6.434], [4.664, 5.537, 10.728], [7.941, 2.849, 9.354], [3.118, 5.365, 10.41], [3.577, 5.791, 7.366], [2.362, 3.63, 17.685], [9.646, 9.429, 8.299], [1.666, 3.479, 5.439], [9.099, 7.778, 10.362], [0.365, 2.667, 7.537], [2.095, 2.325, 13.4], [3.881, 3.109, 18.009], [6.63, 6.561, 7.169], [2.725, 1.775, 7.06], [2.504, 6.864, 6.767], [7.392, 6.573, 8.614], [8.555, 1.676, 14.402], [9.752, 2.347, 15.228], [7.129, 4.158, 14.889], [6.426, 0.661, 8.741], [5.509, 0.236, 10.01], [9.867, 2.558, 11.74], [10.016, 9.482, 6.731], [9.395, 3.806, 5.666], [9.131, 3.152, 10.426], [6.546, 3.177, 10.026], [3.988, 8.575, 10.853], [0.58, 0.2, 6.548], [6.607, 8.396, 10.592], [1.262, 1.297, 7.55], [8.175, 3.65, 7.979], [7.003, 2.709, 5.74], [8.903, 1.659, 12.752], [2.34, 6.588, 11.225], [0.353, 3.848, 6.39], [1.536, 0.612, 8.979], [5.041, 6.431, 7.458], [5.526, 9.98, 12.478], [3.737, 4.37, 6.62], [2.106, 8.807, 14.585], [5.783, 1.675, 6.049], [3.136, 2.977, 6.055], [5.585, 4.364, 15.32], [4.432, 2.27, 5.322], [2.437, 4.797, 16.52], [7.929, 3.869, 6.393], [3.264, 7.679, 12.036], [1.407, 0.356, 10.544], [6.676, 9.743, 8.007], [6.801, 7.912, 6.264], [5.627, 1.62, 7.684], [6.175, 0.134, 5.607], [7.518, 5.94, 11.124], [0.434, 5.36, 7.007], [0.163, 8.031, 6.314], [10.256, 8.506, 9.478], [0.56, 9.395, 10.598], [4.338, 7.224, 13.135], [2.134, 8.577, 12.941], [0.928, 6.899, 7.22], [2.892, 5.455, 8.797], [7.207, 5.324, 6.282], [5.379, 9.415, 10.95], [2.909, 3.524, 12.614], [2.542, 3.958, 11.063], [3.306, 9.818, 15.047], [2.176, -0.041, 21.025], [2.129, -0.298, 23.15], [10.873, 7.807, 25.16], [7.274, 5.891, 21.496], [4.232, 2.177, 19.86], [3.876, 1.119, 23.634], [5.677, 8.494, 18.333], [5.526, 6.057, 19.409], [7.377, -0.251, 25.105], [3.036, 8.815, 17.916], [10.874, 6.367, 23.637], [3.752, 9.23, 20.737], [5.912, 3.392, 19.976], [9.054, 5.271, 20.852], [5.624, 7.482, 23.347], [8.643, 7.959, 13.515], [4.668, 8.583, 16.645], [5.921, 8.134, 20.813], [5.625, 8.955, 24.735], [9.136, 4.954, 23.151], [3.875, -0.25, 25.106], [9.122, 7.48, 23.349], [4.136, 7.689, 19.594], [4.019, 1.055, 21.552], [5.772, 7.423, 15.404], [7.371, 7.808, 25.163], [5.625, 2.233, 23.343], [7.377, 4.998, 25.106], [5.625, 3.705, 24.734], [2.187, 5.168, 20.823], [3.851, 6.293, 21.436], [10.878, 4.998, 25.11], [3.875, 5.0, 25.108], [3.876, 7.81, 25.161], [9.136, -0.298, 23.151], [2.128, 4.952, 23.151], [10.877, -0.252, 25.108], [1.899, 6.825, 17.441], [0.999, 9.302, 20.0], [9.126, 2.231, 23.348], [10.905, 5.772, 21.455], [9.296, 3.27, 20.334], [5.489, 0.678, 19.345], [2.125, 7.48, 23.35], [2.69, 4.778, 13.603], [9.74, 8.875, 19.206], [3.874, 6.37, 23.636], [7.373, 6.369, 23.637], [2.126, 8.955, 24.736], [5.896, 10.019, 15.933], [7.334, 1.073, 21.548], [4.027, 6.639, 17.215], [5.63, -0.294, 23.15], [10.877, 2.558, 25.158], [9.126, 8.954, 24.736], [7.374, 2.559, 25.159], [2.128, 2.23, 23.346], [2.128, 3.704, 24.735], [7.222, 7.408, 19.476], [3.878, 2.558, 25.16], [9.15, 7.312, 20.25], [5.433, 4.924, 21.104], [7.374, 1.121, 23.635], [2.368, 6.629, 19.402], [8.107, 5.375, 18.977], [9.129, 3.704, 24.735], [5.868, 10.11, 21.021], [10.903, 8.361, 17.553], [9.14, 1.332, 20.693], [10.877, 1.117, 23.634], [5.626, 4.955, 23.149], [3.652, 3.779, 21.019], [0.902, 3.89, 14.79], [7.203, 2.531, 14.623], [7.524, 4.84, 13.474], [7.808, 9.62, 19.967], [6.625, 8.931, 14.119], [7.537, 2.487, 17.739], [8.016, 4.764, 16.116], [4.06, 5.904, 14.985], [10.403, 3.819, 12.552], [3.781, 0.818, 13.195], [10.902, 1.054, 21.526], [2.498, 1.109, 19.391], [10.654, 5.703, 17.252], [1.673, 4.107, 19.1], [6.094, 4.368, 17.778], [7.179, 0.235, 17.752], [10.31, 5.753, 14.438], [1.362, 2.538, 16.982], [1.505, 0.087, 17.571], [9.256, 7.021, 16.075], [8.252, 8.253, 17.837], [9.527, 3.57, 17.811], [2.266, 7.443, 15.424], [9.685, 0.568, 18.843], [4.439, 2.921, 12.642], [9.943, 9.711, 12.987], [9.308, 5.847, 12.569], [6.034, 4.292, 11.73], [0.68, 9.521, 14.871], [8.338, 0.074, 14.609]]}, "run_times": ["melt and quench of 2 cells with the learned potential PET-MAD, 64 runs (174 atoms): 2,532 to 4,941 s each on 4 vCPUs (AMD EPYC, Intel Xeon).", "r²SCAN relaxation in VASP, 127 runs (174 atoms): 2,236 to 8,205 s each on 16 vCPUs (AMD EPYC, Intel Xeon).", "HSE06 single point in VASP, 4 runs (174 atoms): 1,864 to 2,504 s each on 16 vCPUs (AMD EPYC, Intel Xeon)."]}